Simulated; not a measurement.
{"formula": "Mn3Fe8Si5", "space_group": "Pm-3m", "property": "magnetic ground state among collinear orders", "method": {"name": "r²SCAN", "program": "dft", "known_error": "On metals of V to Ni other than oxides and halides in our tests, it told rightly whether a magnet has a net moment or is an antiferromagnet in 82 of 96, made strong magnets' net moments 14% too large on average, and gave moments to 13 of 22 that have no magnetic order. Its competing phases and elements may have used one too. Put on one zero, their energies agreed within 0.13 meV per atom in nine of ten, but about one magnetic run in fifty ended in another state."}, "notes": ["The moments are spins alone, and a site's is that within a sphere whose radius is about 0.4 of its atom's shortest bond.", "r²SCAN puts the magnetic metals Cr, Fe and Co too low in energy beside many of their compounds, so one that has been made can seem unstable, most of all where that element is among its competing phases.", "r²SCAN can give a metal moments that are too large, or that the real one lacks, and can choose the wrong order."], "caution": "Some of these results are doubtful; see the notes after them.", "structure": {"cell": {"a": 5.539}, "sites": [["Mn", "3c", 0, 0.5, 0.5], ["Fe", "8g", 0.2459, 0.2459, 0.2459], ["Si", "1a", 0, 0, 0], ["Si", "1b", 0.5, 0.5, 0.5], ["Si", "3d", 0.5, 0, 0]], "relaxed_in": "r²SCAN", "starting_structure": "a calculated one, made by putting other elements into a structure from the Materials Project or the Crystallography Open Database and relaxing it with the learned potential PET-OMat"}, "values": {"magnetic_order": "antiferromagnetic", "kind_of_order_is_decided_in_this_method": true, "net_moment_μB_per_formula_unit": 0.0, "site_moments_μB": {"Mn": [2.88, -2.88], "Fe": [0.8, -0.8, 0.54, -0.54]}, "list_of_orders": [{"order": "the ground state's order (spins opposed in half of the Mn–Mn pairs at 3.91 Å)", "energy_meV_per_magnetic_atom": -27}, {"order": "parallel spins", "energy_meV_per_magnetic_atom": 0}, {"order": "spins opposed in 2/3 of the Mn–Mn pairs at 3.91 Å", "energy_meV_per_magnetic_atom": 16.2}, {"order": "no moments", "energy_meV_per_magnetic_atom": 448}]}, "ground_state": {"method": "r²SCAN", "program": "dft", "energy_above_hull_meV_per_atom": 86}, "notes_on_the_results": {"notes": ["By their coarse meshes of k-points, the list's energies can be several meV off.", "Spins are opposed in 1/4 of the Fe–Mn pairs at 2.41 Å and in half of the Fe–Fe pairs at 2.72 Å.", "This is the lowest state found from 58 collinear starts. The list's distances and energies, per Mn or Fe atom, are from rougher runs with fewer k-points, on the structure relaxed from parallel spins. With the two compared states relaxed and with the full k-points, this state lies 29 meV per Mn or Fe atom below parallel spins.", "In its magnetic order, a distortion shifts atoms by up to 0.02 Å, which is averaged out in the structure that is given."]}}